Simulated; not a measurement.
{"formula": "Y3As2Se", "space_group": "P-3m1", "property": "optical response and colour of a metal", "method": {"name": "r²SCAN", "program": "dft", "known_error": "In our tests on 21 metals, its reflectance near 633 nm missed the measured one by 4 percentage points in the median, but by 19 to 28 in copper, TiN and AuAl₂, and in an earlier test by 38 in VN."}, "notes": ["The spectrum is that of independent particles, without local fields or spin–orbit coupling. The free electrons' damping isn't calculated, but taken as 0.1 eV. The transitions between bands are smeared by 0.1 eV, and their lifetimes, which would smooth peaks and dips, are left out.", "A reflectance is a flat surface's at normal incidence, and the colour is that of its mirror reflection in daylight. They and ε are means over polarisations. The film is free-standing and has that mean ε, and the sunlight is AM1.5G. The sphere is far smaller than the wavelength, and a value for a range is a mean over photon energy.", "The lowest plasmon is taken as the first energy at which ε₁ rises through zero with an ε₂ under 2, or under 5 if that zero is sharp. The strongest peak of energy loss can lie far higher."], "structure": {"cell": {"a": 4.105, "c": 10.071}, "sites": [["Y", "1a", 0, 0, 0], ["Y", "2d", "1/3", "2/3", 0.3217], ["As", "2d", "1/3", "2/3", 0.8327], ["Se", "1b", 0, 0, 0.5]], "relaxed_in": "r²SCAN", "starting_structure": "a calculated one from the Open Quantum Materials Database"}, "values": {"unscreened_plasma_energy_of_free_electrons_eV": 3.9, "least_unscreened_plasma_energy_over_polarisations_eV": 3.18, "polarisation_of_plasmon_and_onset": "across c", "lowest_plasmon_eV": 1.39, "interband_onset_eV": null, "width_of_clear_window_above_plasmon_eV": 0.44, "reflectance_percent": {"450 nm": 32, "550 nm": 26, "633 nm": 24, "650 nm": 22}, "permittivity_at_633_nm": {"ε1": 7.6, "ε2": 2.8}, "interband_ε2": {"0.5 eV": 27, "0.75 eV": 4.7, "1 eV": 1.6, "1.25 eV": 0.74, "1.5 eV": 0.47, "2 eV": 3.0, "3 eV": 8.2, "5 eV": 9.0}, "colour_CIELAB": {"L*": 58, "a*": 1, "b*": -8, "C*": 8}, "sunlight_absorbed_by_an_opaque_piece_percent": 60, "daylight_through_a_10_nm_film_percent": 61, "width_of_hyperbolic_range_eV": 0.0, "absorption_of_a_small_sphere_in_water_um2_per_um3": {"400 to 700 nm": 7.5, "700 to 1350 nm": 19}, "mean_interband_ε2_from_800_to_2500_nm": 4.1}, "ground_state": {"method": "r²SCAN", "program": "dft", "energy_above_hull_meV_per_atom": 8, "magnetic_order": "none"}, "notes_on_the_results": {"notes": ["The free electrons' plasma energy is 3.90 eV (4.2 across c and 3.2 along c). The plasmon is given for light polarised across c, where the crystal conducts best. With the transitions between bands, the lowest plasmon lies at 1.39 eV, where that polarisation's ε₁ rises through zero and ε₂, with the free electrons' part, is 0.97. By axis, the lowest plasmons are: 1.39 eV across c and 1.45 eV along c.", "Up to 8 eV, the mean ε₂ of the transitions between bands has local peaks of 43 at 0.4 eV and 9.4 at 4.8 eV. For light polarised across c, the ε₂ of the transitions between bands is already over 1 at 0.3 eV, the lowest energy that is looked at, so no onset is given. But it falls under 1 higher up. Counting only energies below 5 eV, it stays there longest from 0.90 eV, and that stretch ends at 1.83 eV. It stays under 1 from the plasmon up to 1.83 eV, which is a clear window of 0.44 eV.", "At 633 nm, depending on the polarisation, it reflects 25% across c and 22% along c, a contrast of 2 points by the unrounded values.", "Between 0.5 and 5 eV, a small sphere of it in water absorbs with its most prominent peak at 1.22 eV, where its cross-section for each volume is 77 μm² per μm³ and ε is −3.4 + 1.4i for the polarisation that absorbs most. The sphere's plasmon needs ε₁ near −3.5 and a small ε₂.", "From 6.24 eV to 6.32 eV, ε₁ is negative for one polarisation and positive for another, and that is the widest of several such stretches. But to count as hyperbolic it has to be larger in size than ε₂ in both, and no such range is 0.05 eV wide. Within that stretch it comes nearest at 6.28 eV, where ε is 0.14 + 8.4i across c and −0.13 + 7.8i along c.", "The remaining notes are on the crystal's structure and ground state.", "The crystal lies 8 meV per atom above another structure of this formula, one from OQMD in space group Immm."]}, "run_times": {"this_property": ["r²SCAN single point with independent-particle optics (6 atoms, 540 k-points, 97 bands, k·p interpolation between the k-points): 49 s on 4 vCPUs (AMD EPYC)."]}}